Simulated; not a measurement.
{"formula": "CsRb2AgS2", "space_group": "Pnnm", "property": "relaxed structure and formation energy", "method": {"name": "r²SCAN+rVV10", "program": "dft"}, "notes": ["A learned potential took the relaxation's first steps, and DFT finished it. No distortion of lower symmetry was looked for, except any that an order of spins or orbitals brings, so the crystal may be unstable against one.", "The hull is built from a list of measured and predicted phases of these elements, in the same method. Most of those were relaxed by a learned potential and then loosely by DFT, which in a few left the potential's cell as it was.", "In our tests the cohesive energies of 22 transition metals missed by 0.4 eV per atom on average, and a compound carries its elements' errors in proportion.", "The formation energy is relative to bcc Cs, bcc Rb, fcc Ag and orthorhombic S₈.", "Our list of phases has no other structure of this formula, so none was compared.", "r²SCAN+rVV10 puts Cu's and Ag's filled d levels too high, so such a compound's gap is typically 0.6 to 1.1 eV too narrow, and can close."], "structure": {"cell": {"a": 8.245, "b": 8.242, "c": 5.927}, "sites": [["Cs", "2a", 0, 0, 0], ["Rb", "4g", 0.3844, 0.2396, 0], ["Ag", "2c", 0, 0.5, 0], ["S", "4g", 0.2541, 0.6257, 0]], "relaxed_in": "r²SCAN+rVV10", "before_relaxation": {"source": "a calculated one from the Alexandria database", "space_group": "Pnnm", "cell": {"a": 8.287, "b": 8.976, "c": 5.908}, "sites": [["Cs", "2a", 0, 0, 0], ["Rb", "4g", 0.3833, 0.2471, 0], ["Ag", "2c", 0, 0.5, 0], ["S", "4g", 0.254, 0.6184, 0]]}}, "values": {"formation_energy_eV_per_atom": -1.044, "energy_above_hull_meV_per_atom": 0, "cohesive_energy_eV_per_atom": 3.0, "band_gap_eV": 2.68, "gap_is_direct": false, "least_direct_gap_eV": 2.84, "density_g_per_cm3": 3.92, "volume_Å3_per_atom": 33.57, "magnetic_order": "none", "dimensions_of_bonding": 3, "is_polar": false, "nearest_neighbours_Å": {"Ag–S": 2.34, "Rb–S": 3.18, "Cs–S": 3.73}, "neighbours": {"Cs": "6 S (2 at 3.73 and 4 at 3.74 Å) and 6 Rb (2 at 3.73 and 4 at 3.78 Å) [CsS₆ octahedron, angles 75 to 105°]", "Rb": "4 S (1 at 3.18, 2 at 3.31 and 1 at 3.36 Å) [RbS₄, with angles of 88, 99, 115 and 127°]", "Ag": "2 S at 2.34 Å (180° apart)", "S": "1 Ag at 2.34 Å, 4 Rb (1 at 3.18, 2 at 3.31 and 1 at 3.36 Å) and 3 Cs (1 at 3.73 and 2 at 3.74 Å)"}, "shortest_distances_of_other_pairs_Å": {"Rb–Ag": 3.69}, "lowest_mixture_of_other_formulas": [{"formula": "Rb3AgS2", "space_group": "R-3c", "share_of_atoms": 0.667, "formation_energy_eV_per_atom": -1.028, "structure_is_by_analogy": true}, {"formula": "Cs3AgS2", "space_group": "R-3c", "share_of_atoms": 0.333, "formation_energy_eV_per_atom": -1.065, "structure_is_from": "our own calculations"}], "energy_above_that_mixture_meV_per_atom": -4}, "notes_on_the_results": {"notes": ["No moments survive from a start with parallel spins.", "The band gap is indirect, from a point near k = (0.5, 0.5, 0.25) to Γ. The least direct gap lies at Γ. Here k is in the reciprocal axes of the conventional cell."], "on_the_method": {"known_error": "On compounds with a large volume per atom in our tests, it missed measured formation enthalpies by 0.06 eV per atom and volumes by 1.7% on average. Its competing phases and elements may have used any of our builds. Put on one zero, their energies agreed within 0.13 meV per atom in nine of ten, but about one magnetic run in fifty ended in another state."}}, "run_times": {"relaxation_and_ground_state": ["The learned potential PET-MAD, first guess at the structure, which DFT may not use (12 atoms): 11 s on 4 vCPUs (AMD EPYC).", "r²SCAN+rVV10 single point, 2 runs (12 atoms): 17 s (24 k-points, spin-polarised) and 28 s (120 k-points) on 4 vCPUs (Intel Xeon).", "r²SCAN+rVV10 relaxation (12 atoms, 24 k-points, 6 steps): 30 s on 4 vCPUs (Intel Xeon).", "r²SCAN+rVV10 single point with band energies (12 atoms, 24 k-points, bands at 36 k-points): 10 s on 16 vCPUs (Intel Xeon).", "r²SCAN+rVV10 single point with band energies (12 atoms, 24 k-points, bands at 15 k-points): 15 s on 4 vCPUs (Intel Xeon).", "Together these used 9.4 vCPU-minutes."]}}